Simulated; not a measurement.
{"formula": "Y3FeC4", "space_group": "Immm", "property": "magnetic ground state among collinear orders", "method": {"name": "r²SCAN", "program": "dft", "known_error": "On metals of V to Ni other than oxides and halides in our tests, it told rightly whether a magnet has a net moment or is an antiferromagnet in 82 of 96, made strong magnets' net moments 14% too large on average, and gave moments to 13 of 22 that have no magnetic order. Its competing phases and elements may have used any of our builds. Put on one zero, their energies agreed within 0.13 meV per atom in nine of ten, but about one magnetic run in fifty ended in another state."}, "notes": ["The moments are spins alone, and a site's is that within a sphere whose radius is about 0.4 of its atom's shortest bond.", "r²SCAN puts the magnetic metals Cr, Fe and Co too low in energy beside many of their compounds, so one that has been made can seem unstable, most of all where that element is among its competing phases.", "Plain r²SCAN's moments in the antiferromagnetic metals that we tested were about right where the measured ones are large, but 1 to 2 μB too high where those are about 2 μB or less. Plain r²SCAN also gives moments, small or large, to many metals that have no magnetic order."], "caution": "Some of these results are doubtful; see the notes after them.", "structure": {"cell": {"a": 3.771, "b": 4.562, "c": 12.834}, "sites": [["Y", "2a", 0, 0, 0], ["Y", "4j", 0.5, 0, 0.3141], ["Fe", "2c", 0.5, 0.5, 0], ["C", "8l", 0, 0.3413, 0.3778]], "relaxed_in": "r²SCAN", "starting_structure": "a calculated one from the Alexandria database"}, "values": {"magnetic_order": "antiferromagnetic", "kind_of_order_is_decided_in_this_method": true, "net_moment_μB_per_formula_unit": 0.0, "site_moments_μB": {"Fe": [2.68, -2.68]}, "list_of_orders": [{"order": "the ground state's order (spins opposed in none of the Fe–Fe pairs at 3.77 Å, all at 4.55 Å and half at 7.02 Å)", "energy_meV_per_magnetic_atom": -129}, {"order": "spins opposed in all of the Fe–Fe pairs at 3.77 Å, all at 4.55 Å and half at 7.02 Å", "energy_meV_per_magnetic_atom": -70}, {"order": "spins opposed in none of the Fe–Fe pairs at 3.77 Å, none at 4.55 Å and all at 7.02 Å", "energy_meV_per_magnetic_atom": -1.4}, {"order": "parallel spins", "energy_meV_per_magnetic_atom": 0}]}, "ground_state": {"method": "r²SCAN", "program": "dft", "energy_above_hull_meV_per_atom": 120}, "notes_on_the_results": {"notes": ["By their coarse meshes of k-points, the list's energies can be several meV off.", "Spins are parallel out to 3.77 Å, and opposed in all of the Fe–Fe pairs at 4.56 Å and in all at 5.92 Å. The spins form alternating (011) layers, 4.3 Å apart.", "This is the lowest state found from ten collinear starts. The list's distances and energies, per Fe, are from rougher runs with fewer k-points, on the structure relaxed from parallel spins. With the two compared states relaxed and with the full k-points, this state lies 143 meV per Fe below parallel spins. The list leaves out further states, from +103 up."]}}